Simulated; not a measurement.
{"formula": "LaScIn6", "space_group": "P4/mmm", "property": "relaxed structure and formation energy", "method": {"name": "r²SCAN", "program": "dft", "known_error": "On alloys and other crystals with few anions or none in our tests, it missed measured formation enthalpies by 0.05 eV per atom and volumes by 1.5% on average. Its competing phases and elements may have used any of our builds. Put on one zero, their energies agreed within 0.13 meV per atom in nine of ten, but about one magnetic run in fifty ended in another state."}, "notes": ["A learned potential took the relaxation's first steps, and DFT finished it. No distortion of lower symmetry was looked for, except any that an order of spins or orbitals brings, so the crystal may be unstable against one.", "The hull is built from a list of measured and predicted phases of these elements, in the same method. Most of those were relaxed by a learned potential and then loosely by DFT, which in a few left the potential's cell as it was.", "In our tests the cohesive energies of 22 transition metals missed by 0.4 eV per atom on average, and a compound carries its elements' errors in proportion.", "The states at the Fermi level are averaged over about 0.1 eV.", "A label such as In1 counts that element's sites, in the structure's order.", "The formation energy is relative to double hcp La, hcp Sc (ferromagnetic in r²SCAN, unlike the real metal; the moments lower that metal by about 40 meV per Sc atom) and tetragonal In.", "Our list of phases has no other structure of this formula, so none was compared."], "values": {"formation_energy_eV_per_atom": -0.49, "energy_above_hull_meV_per_atom": 7, "cohesive_energy_eV_per_atom": 3.28, "band_gap_eV": 0.0, "states_at_fermi_level_per_eV_per_atom": 0.52, "unenhanced_sommerfeld_coefficient_mJ_per_K2_per_mol_of_atoms": 1.22, "density_g_per_cm3": 7.28, "volume_Å3_per_atom": 24.88, "magnetic_order": "none", "dimensions_of_bonding": 3, "is_polar": false, "nearest_neighbours_Å": {"In–In": 3.18, "Sc–In": 3.18, "La–In": 3.29}, "neighbours": {"La": "12 In (4 at 3.29 and 8 at 3.37 Å) [cuboctahedron]", "Sc": "12 In (8 at 3.18 and 4 at 3.29 Å) [cuboctahedron]", "In1": "4 La at 3.29 Å and 8 In at 3.37 Å [cuboctahedron]", "In2": "8 In at 3.18 Å and 4 Sc at 3.29 Å [cuboctahedron]", "In3": "2 Sc at 3.18 Å, 8 In (2 at 3.18, 4 at 3.29 and 2 at 3.37 Å) and 2 La at 3.37 Å [cuboctahedron]"}, "lowest_mixture_of_other_formulas": [{"formula": "ScIn3", "space_group": "Pm-3m", "share_of_atoms": 0.5, "formation_energy_eV_per_atom": -0.396, "structure_is_from": "the Materials Project"}, {"formula": "LaIn3", "space_group": "P6_3/mmc", "share_of_atoms": 0.5, "formation_energy_eV_per_atom": -0.598, "structure_is_by_analogy": true}], "energy_above_that_mixture_meV_per_atom": 7}, "structure": {"cell": {"a": 4.648, "c": 9.216}, "sites": [["La", "1a", 0, 0, 0], ["Sc", "1b", 0, 0, 0.5], ["In", "1c", 0.5, 0.5, 0], ["In", "1d", 0.5, 0.5, 0.5], ["In", "4i", 0, 0.5, 0.265]], "relaxed_in": "r²SCAN", "before_relaxation": {"source": "a calculated one from the Alexandria database", "space_group": "P4/mmm", "cell": {"a": 4.676, "c": 9.253}, "sites": [["La", "1a", 0, 0, 0], ["Sc", "1b", 0, 0, 0.5], ["In", "1c", 0.5, 0.5, 0], ["In", "1d", 0.5, 0.5, 0.5], ["In", "4i", 0, 0.5, 0.2636]]}}, "notes_on_the_results": {"notes": ["The relaxed crystal is itself among the listed phases, one built by analogy with a form of LaYIn₆.", "No lower state came from starting with parallel or opposed spins."]}, "run_times": {"relaxation_and_ground_state": ["The learned potential PET-MAD, first guess at the structure, which DFT may not use (8 atoms): 14 s on 4 vCPUs (AMD EPYC).", "r²SCAN single point, 11 runs: from 7 s (8 atoms, 192 k-points, light settings) to 20 s (16 atoms, 98 k-points, spin-polarised, light settings) on 4 vCPUs (AMD EPYC), summing to 2.3 min.", "r²SCAN single point (16 atoms, 128 k-points, spin-polarised, light settings): 13 s on 16 vCPUs (AMD EPYC).", "r²SCAN relaxation (8 atoms, 192 k-points, 4 steps): 14 s on 4 vCPUs (AMD EPYC).", "r²SCAN single point with band energies (8 atoms, 216 k-points, bands at 121 k-points): 22 s on 4 vCPUs (AMD EPYC).", "Together these used 16 vCPU-minutes."]}}